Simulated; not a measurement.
{"formula": "LiBaHoTe3", "space_group": "Cmcm", "property": "electric field gradients and quadrupole couplings", "method": {"name": "r²SCAN+rVV10", "program": "our DFT code", "known_error": "In our tests on 74 crystals, 83 quadrupole couplings of various elements lay typically 10% from the measured ones, and within 25% four times in five, though small ones can be far off."}, "notes": ["The gradients are for atoms at rest. Vzz is the tensor's principal value of largest size. A coupling is the size of eQVzz/h, for the isotope's tabulated quadrupole moment Q (Stone, IAEA, INDC(NDS)-0833, 2021). A site's number counts its element's sites in the structure's order.", "Spin–orbit coupling is left out, which can move the gradients at and beside Te. In our tests it moved some heavy elements' by next to nothing, and Bi's in Bi₂Se₃ by over half.", "Any hyperfine field from the 4f moments of Ho is left out.", "The remaining notes are on the crystal's structure and ground state.", "Ho is calculated as trivalent, with its 4f electrons held in the core, so their moment and levels are left out. Its PAW file is pslibrary's, regenerated with an added f projector that was set by agreement with VASP.", "Without spin–orbit coupling, a narrow gap in r²SCAN+rVV10 of a compound of Sb, Te, Hg or Tl can be too wide as well as too narrow.", "With spin–orbit coupling a gap in r²SCAN+rVV10 is usually too narrow, so it needn't be nearer the real one than the gap without.", "The ground state's values with spin–orbit coupling are our DFT code's without it, plus the changes that VASP finds in r²SCAN, since our DFT code can't add it with our PAW files that hold 4f electrons in the core."], "caution": "Some of these results are doubtful; see the notes after them.", "values": {"sites": {"Li": {"Vzz_1e21_V_per_m2": -0.024, "asymmetry": 0.53, "Vzz_axis": "along c", "isotope": "7Li", "quadrupole_coupling_size_MHz": 0.023, "highest_NQR_line_MHz": 0.012}, "Ba": {"Vzz_1e21_V_per_m2": -2.15, "asymmetry": 0.31, "isotope": "137Ba", "quadrupole_coupling_size_MHz": 12.3, "highest_NQR_line_MHz": 6.24}, "Ho": {"Vzz_1e21_V_per_m2": null}, "Te1": {"Vzz_1e21_V_per_m2": -2.28, "asymmetry": 0.83}, "Te2": {"Vzz_1e21_V_per_m2": 2.44, "asymmetry": 0.32}}}, "structure": {"cell": {"a": 4.506, "b": 14.829, "c": 11.366}, "sites": [["Li", "4c", 0, 0.4711, 0.25], ["Ba", "4c", 0, 0.7501, 0.25], ["Ho", "4a", 0, 0, 0], ["Te", "4c", 0, 0.0728, 0.25], ["Te", "8f", 0, 0.3637, 0.0554]], "relaxed_in": "r²SCAN+rVV10", "starting_structure": "a calculated one from the Alexandria database"}, "ground_state": {"method": "r²SCAN+rVV10", "program": "our DFT code", "energy_above_hull_meV_per_atom": 0, "magnetic_order_without_4f_moments": "none"}, "notes_on_the_results": {"notes": ["In 10²¹ V/m², Vzz comes out as +1.11 (asymmetry 0.34) at Ho. That isn't given as a value, since the 4f electrons are frozen as a round shell, which leaves out their own gradient.", "Where the asymmetry is near 1, Vzz's sign and axis say little.", "The remaining notes are on the crystal's structure and ground state.", "The ground state's band edges weren't searched for again with spin–orbit coupling, so its gap with that may be too wide."]}, "run_times": {"this_property": ["Our DFT code, r²SCAN+rVV10 single point with electric field gradients (12 atoms, 120 k-points): 16 s on 4 vCPUs (AMD EPYC)."]}}